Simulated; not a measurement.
{"formula": "Rb2Cd(SeO3)2", "space_group": "R-3m", "property": "point defect", "of": {"defect": "interstitial Rb"}, "method": {"name": "DD-RSH-CAM supercell at one k-point, with the atoms held where r²SCAN left them after a search in PBEsol, and corrected for its size", "program": "VASP 6.6.1, with our DFT code for the band gap and the permittivities, and pydefect 0.10.1 for the correction"}, "notes": ["Charges from +1 to −1 were calculated, in a supercell of 66 atoms whose images lie 11.0 Å apart. There, at one mean-value k-point, away from Γ, VASP relaxed seven defect structures with PBEsol, and then, with r²SCAN, the best at each charge that the defect held. A relaxation stops, often at its first step in the second functional, once it is predicted to gain under 4 meV more in the first or 8 meV in the second, and that gain is counted. One that runs out of steps may have up to 50 meV left. The size correction (after Kumagai and Oba) uses a static permittivity of 5.0 to 9.0 by axis.", "Only its likeliest places were calculated, so a lower one may have been missed. Only the nearest neighbours are listed, so longer bonds may be left out.", "In our tests on nine oxides of Zn, Cd or main-group metals, DD-RSH-CAM's gap was always wider than the measured one, by 0.7 eV on average. So this gap may be too wide, and levels may lie nearer one edge or both than is given.", "The remaining notes are on the crystal's structure and ground state.", "The gap in r²SCAN is typically 20 to 30% too narrow, by our tests."], "caution": "Some of these results are doubtful; see the notes after them.", "structure": {"cell": {"a": 5.756, "c": 19.718}, "sites": [["Rb", "6c", 0, 0, 0.1968], ["Cd", "3a", 0, 0, 0], ["Se", "6c", 0, 0, 0.3732], ["O", "18h", 0.1546, 0.8454, 0.5903]], "relaxed_in": "r²SCAN", "starting_structure": "a measured one from the Crystallography Open Database"}, "values": {"host_band_gap_eV": 7.51, "stable_charges": [1], "further_charges_may_be_stable": true, "transition_levels": []}, "ground_state": {"method": "r²SCAN", "program": "our DFT code", "energy_above_hull_meV_per_atom": 0, "magnetic_order": "none"}, "notes_on_the_results": {"notes": ["VASP then ran DD-RSH-CAM on three of the defect's structures and on the perfect cell, with the atoms held. Those are the states that were stable in r²SCAN or might become so, and the hybrid hasn't tested any other charge. The valence-band top is the perfect cell's highest level, moved by r²SCAN's step from its k-point to the true top, and the gap of 7.5 eV is DD-RSH-CAM's by our DFT code. DD-RSH-CAM's share of exact exchange falls from 100% at short range to 33% at long range, which is the inverse of the crystal's electronic permittivity, and is half way between at 0.4 Å.", "The study in r²SCAN has these doubts. A charge more negative than 0 would be unusual for this defect, and isn't counted. Whether a charge more negative than +1 is stable isn't known, since that turns on an energy that this method can't give. The hybrid ran only on its structures, so a level beside a charge of −1 isn't settled here either.", "As the Fermi level rises through the gap, the defect's charge seems to go from +1 to −1. (+1/−1) isn't settled, and came out 5.95 eV above the valence-band top and 1.56 eV below the conduction-band bottom. It takes more than one electron at once (negative U), and there the charge 0 lies 0.41 eV higher.", "Counting from the valence-band top, the study from r²SCAN's energies, in HSE06's gap of 5.4 eV, has (+1/−1) at 4.45 eV. That puts (+1/−1) 0.99 eV below HSE06's conduction-band bottom. Not all of that study's levels are settled.", "At a charge of +1, it has 6 O at 2.63 to 3.04 Å, 2 Se at 3.03 to 3.08 Å and 1 Rb at 3.14 Å, and one O atom has moved 0.9 Å away from it. At a charge of −1, it has 6 O at 2.49 to 2.78 Å and 1 Se at 3.03 Å, and one Se atom has moved 0.8 Å away from it.", "At a charge of −1, DD-RSH-CAM leaves a force of 1.8 eV/Å, net of any in the perfect cell, on an atom, so that state might gain up to some tenths of an eV by relaxing.", "At a charge of −1 at least one starting structure didn't settle, or rearranged the whole cell, and is left out. At a charge of −1 the defect has more electrons than its kind usually holds. The extra electrons may be trapped on the host's atoms beside it, and no run shows whether they would be lower if trapped far away."], "on_the_method": {"known_error": "This sort of defect wasn't checked systematically, but donors' levels deeper than 0.1 eV were 0.4 eV from measured ones on average, and anion vacancies' 0.2 eV."}}, "run_times": {"this_property": ["Our DFT code, r²SCAN DFPT permittivity and Born charges with their ground state (11 atoms, 4×4×4 k-mesh, further k-points of its own for the field's response): 11 s on 16 vCPUs (AMD EPYC).", "Our DFT code, RPA@r²SCAN dielectric matrix at one q-point with its ground state (11 atoms, 4 k-points, 787 empty bands, 150 eV screening cutoff): 16 s on 16 vCPUs (Intel Xeon).", "Our DFT code, DD-RSH-CAM single point (11 atoms, 36 k-points): 40 s on 16 vCPUs (Intel Xeon).", "Our DFT code, DD-RSH-CAM's screened stand-in single point with band energies (11 atoms, 36 k-points, bands at 3 k-points): 51 s on 16 vCPUs (Intel Xeon).", "Our DFT code, r²SCAN single point (11 atoms, 4×4×4 k-mesh): 9 s on 4 vCPUs (Intel Xeon).", "Our DFT code, HSE06 single point with band energies (11 atoms, 36 k-points, bands at 3 k-points): 24 s on 16 vCPUs (Intel Xeon).", "Our DFT code, r²SCAN single point with band energies (11 atoms, 108 k-points, bands at 4 k-points): 11 s on 4 vCPUs (Intel Xeon).", "Our DFT code, r²SCAN DFPT Γ-point phonons, permittivity and Born charges with their ground state (11 atoms, 4×4×4 k-mesh, further k-points of its own for the field's response): 36 s on 16 vCPUs (Intel Xeon).", "pydefect, finite-size charge corrections, 9 runs: 2 to 3 s each on 4 vCPUs, summing to 21 s.", "Its runs, timed or not, include those on the perfect crystal, and the semilocal search for the defect's structures."]}}